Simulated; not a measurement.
{"subject": "A step of wet etching: the Si–Si bond of SiH₂(SiH₃)–SiH₃, attacked in water by two HF, with 3 further water molecules", "context": "The cluster is a free molecule that stands for one site of silicon, with no lattice to hold it. The etchant is met in concentrated HF. Clusters and etchants are crossed systematically, so this needn't be a workable etch, and one step's rate isn't a film's etch rate.", "cluster_smiles": "[SiH3][SiH2:1][SiH3:2]", "etchant_smiles": "[FH:3].F", "numbered_atoms": "1 is the centre, 2 leaves it, and 3 or an atom like it attacks. Protons on N, O, S and halogens are free to move, so the names are of the starting forms.", "total_charge": 0, "method": {"search": "A learned potential (OrbMol-v2), with a correction for the solvent that we fitted to DFT, searched at random for the complexes, intermediates and saddles, with protons passing directly or by way of the other molecules. It kept only paths on which the named etchant breaks the named bond, though a water may bind the centre too, and which leave the cluster's other bonds whole. So an attack by another of the molecules, on another bond or on a capping group may be faster. Most of that search ran on a quicker network that we taught to copy the potential, which then refined the lowest. All structures are closed shells, so no path by way of radicals, or of the solid's own electrons and holes, was searched.", "structures_and_vibrations": "B3LYP-D4 in PySCF, in a C-PCM continuum of water with SMD's radii (but at least 2 Å for metals), then converged the lowest candidates, followed each saddle downhill to both its ends by relaxations in short steps, and gave the vibrations, by differences of its forces. Its basis is def2-SVP on H to F, and def2-TZVP on heavier atoms without the main groups' f functions, with diffuse functions on N, chalcogens and halogens. Every structure, vibration and energy here is from DFT or beyond. ", "energies": "Final energies are single points by PySCF, in the def2-TZVPD basis with density fitting, in SMD's continuum of water at 25 °C, with SMD18's radii for Br and I and at least 2 Å for each metal. Elements past Kr have def2's scalar-relativistic core potentials, and there is no other relativity, no spin–orbit coupling and no counterpoise correction. The second continuum is C-PCM, with 1.2 times the van der Waals radii (1.32 Å for H, and at least 2.4 Å for metals) and no surface tensions. The values in a vacuum are on the same structures. There most ions with two or more negative charges don't bind their last electrons, which only the basis holds in. CCSD(T) is a composite estimate of its basis limit in a vacuum, with ωB97M-V's solvation energy added: Hartree–Fock in quadruple zeta, MP2's correlation extrapolated from triple and quadruple zeta (both by PySCF), and Psi4's DLPNO-CCSD(T) less its local MP2 in triple zeta, with its normal cut-offs, but for a tight one on pairs and looser ones on triples. The bases are jun-cc-pV(n+d)Z for H, B to F and Al to Cl, cc-pwCVnZ for the d block, and aug-cc-pwCVnZ less its highest diffuse shell for the heavier p block, with core potentials from Cu on. The d block's outer cores and the heavier p block's d shells are correlated, and other cores are frozen. On 14 small reactions of ours, the local approximation was 0.014 eV (0.6% of their mean size) from canonical CCSD(T) on average, and at most 0.04 eV (3%), and bound every complex a little too weakly.", "charges_and_bond_orders": "Charges, Wiberg's bond orders (both in intrinsic atomic orbitals) and frontier levels are ωB97M-V's in SMD. Atoms are numbered by their lines in that point's own structure, and angles are in degrees.", "free_energies": "A free energy adds to each method's energy the zero-point and thermal terms of a rigid rotor and harmonic oscillator, with Grimme's free-rotor entropy for soft modes, at 1 mol/L. Each state is the lowest arrangement that was found for it, with no symmetry number or entropy of conformers, so values are for one bond. Changes of conformer and of hydrogen bonds, the moves of protons away from an intermediate's centre or within the reactants' and products' complexes, and a metal's uptake of water are all taken to be fast.", "barriers_and_rates": "The barrier is the largest rise in free energy along the path, from the separate reactants, their complex, or any intermediate that is reached before that rise's top. B3LYP-D4, with estimated thermal terms, judges which minima off the path are so reached. But where such a minimum seemed deep enough to raise the barrier, and its way in lay within about 30 kJ/mol of that top, ωB97M-V at 25 °C settles it for all methods. Every method's barrier is along the path that is lowest by ωB97M-V, which needn't be its own lowest. Rates are Eyring's, with no tunnelling or recrossing. The continuum is that of pure water at 25 °C at every temperature, which is a rough stand-in for a hot or concentrated bath, and its own entropy is counted in the energy. Bringing molecules together costs a gas's entropy here, so a barrier from the separate reactants probably grows too fast with temperature, by roughly 15 kJ/mol in 100 K, and these rates give no reliable activation energy."}, "known_errors": "These calculations missed their check against measurements, in every method. On 31 measured rates of molecules in water, ωB97M-V's barriers are 13 kJ/mol (17%) off on average, which is over a hundredfold in rate. It orders 49 of 53 clearly different pairs of molecules' rates rightly, but its differences are about as far off as the measured ones are large. Against 19 etch rates of Si, Ge and their compounds, each taken as one site's barrier, it's 27 kJ/mol (30%) off, and orders only 16 of 21 clear pairs rightly, so it doesn't predict selectivities. Its 22 activation energies are 30 kJ/mol (51%) too low on average. No molecule tested an oxidation, fluoride's attack on Si, or any bond of Si or Ge but Si–O, and nothing tested HfO₂, ZrO₂, a low-k film or any III–V compound but AlN. For Si–Si and Si–H bonds, ωB97M-V's barriers are 4 kJ/mol (5%) off on average against five etch rates of silicon, in baths with no oxidant. In our own tests, three new searches in place of the one, with an earlier and less thorough way of following them up, moved 102 barriers by 4 kJ/mol (6%) on average, 13 of them by over 10, and by at most 26. Converging and vibrating the structures again in a triple-zeta basis on every atom moved 21 smaller cases' barriers by 1.2 kJ/mol (1.4%) on average, and by at most 4. The forces leave out the grid's response. Adding it, on a finer grid, moved 34 structures' free energies by 0.3 kJ/mol on average (0.4% of a typical barrier), and by at most 3.", "separate_reactants": {"about": "The zero of every level is the cluster alone at 1 mol/L, and the etchant together with its waters at 1 mol/L, each in the continuum. That leaves out the coming together of HF and HF from a dilute bath, whose free energy is +4 kJ/mol by ωB97M-V at 1 mol/L, from three waters round each.", "cluster": {"centre": "Si2", "centre's_charge": 0.2, "centre's_neighbours": [{"atoms": "Si2–Si3", "group": "SiH₃, which leaves", "length_ang": 2.348, "bond_order": 1.01, "charge": 0.4}, {"atoms": "Si2–Si1", "group": "SiH₃", "length_ang": 2.347, "bond_order": 1.01, "charge": 0.4, "angle_from_the_leaving_atom": 111}, {"atoms": "Si2–H7", "group": "H", "length_ang": 1.489, "bond_order": 0.96, "charge": -0.11, "angle_from_the_leaving_atom": 110}, {"atoms": "Si2–H8", "group": "H", "length_ang": 1.489, "bond_order": 0.96, "charge": -0.11, "angle_from_the_leaving_atom": 110}], "highest_filled_eV": -9.796, "lowest_empty_eV": 1.121}, "etchant_with_its_waters": {"molecules": "2 HF + 3 H₂O", "highest_filled_eV": -11.835}}, "mechanism": "direct: no adduct of the new group was found to lie on the path", "lowest_path_found": [{"point": "the reactants' complex", "molecules": "Si₃H₈ + 2 HF + 3 H₂O", "free_energy_at_25_C_kJ_per_mol": {"ωB97M-V": 30.2, "PBE0-D3(BJ)": 29.1, "r²SCAN-D4": 29.3, "LC-ωPBE-D3(BJ)": 28.8, "CCSD(T)": 33.5, "ωB97M-V in C-PCM": 38.2}, "energy_without_thermal_terms_by_ωB97M-V_kJ_per_mol": -20.5, "centre": "Si2", "centre's_charge": 0.19, "centre's_neighbours": [{"atoms": "Si2–Si3", "group": "SiH₃, which leaves", "length_ang": 2.347, "bond_order": 1.01, "charge": 0.4}, {"atoms": "Si2–Si1", "group": "SiH₃", "length_ang": 2.348, "bond_order": 1.01, "charge": 0.4, "angle_from_the_leaving_atom": 110}, {"atoms": "Si2–H12", "group": "H", "length_ang": 1.49, "bond_order": 0.96, "charge": -0.11, "angle_from_the_leaving_atom": 109}, {"atoms": "Si2–H13", "group": "H", "length_ang": 1.485, "bond_order": 0.96, "charge": -0.12, "angle_from_the_leaving_atom": 110}]}, {"point": "saddle 1", "what": "Between the two ends of its descents, Si2–F5 forms, Si2–Si3 breaks, H18 moves from F5 to O6, H19 moves from O6 to F4, H21 moves from O7 to Si3, H23 moves from O8 to O7 and H24 moves from F4 to O8.", "unstable_mode_per_cm": "425i", "that_mode_mostly_changes": ["Si3–H21", "O7–H21"], "free_energy_at_25_C_kJ_per_mol": {"ωB97M-V": 121.7, "PBE0-D3(BJ)": 126.0, "r²SCAN-D4": 119.5, "LC-ωPBE-D3(BJ)": 135.2, "CCSD(T)": 136.9, "ωB97M-V in C-PCM": 133.9}, "energy_without_thermal_terms_by_ωB97M-V_kJ_per_mol": 73.3, "centre": "Si2", "centre's_charge": 0.8, "centre's_neighbours": [{"atoms": "Si2–Si3", "group": "SiH₃, which leaves", "length_ang": 3.146, "bond_order": 0.21, "charge": -0.06}, {"atoms": "Si2–Si1", "group": "SiH₃", "length_ang": 2.346, "bond_order": 0.98, "charge": 0.35, "angle_from_the_leaving_atom": 84}, {"atoms": "Si2–F5", "group": "F", "length_ang": 1.687, "bond_order": 0.52, "charge": -0.6, "hydrogen_bonds_accepted": 1, "angle_from_the_leaving_atom": 166}, {"atoms": "Si2–H12", "group": "H", "length_ang": 1.479, "bond_order": 0.91, "charge": -0.14, "angle_from_the_leaving_atom": 65}, {"atoms": "Si2–H13", "group": "H", "length_ang": 1.475, "bond_order": 0.92, "charge": -0.16, "angle_from_the_leaving_atom": 85}], "other_changing_bonds": [{"atoms": "Si3–H21", "length_ang": 2.013, "bond_order": 0.35}, {"atoms": "F4–H19", "length_ang": 1.016, "bond_order": 0.55}, {"atoms": "O6–H19", "length_ang": 1.409, "bond_order": 0.26}, {"atoms": "O7–H21", "length_ang": 1.12, "bond_order": 0.52}, {"atoms": "O7–H23", "length_ang": 1.044, "bond_order": 0.62}, {"atoms": "O8–H23", "length_ang": 1.488, "bond_order": 0.21}]}, {"point": "the products' complex", "molecules": "Si₂H₅F + SiH₄ + HF + 3 H₂O", "free_energy_at_25_C_kJ_per_mol": {"ωB97M-V": -52.0, "PBE0-D3(BJ)": -22.5, "r²SCAN-D4": -37.4, "LC-ωPBE-D3(BJ)": -35.5, "CCSD(T)": -42.1, "ωB97M-V in C-PCM": -44.7}, "energy_without_thermal_terms_by_ωB97M-V_kJ_per_mol": -95.5, "centre": "Si2", "centre's_charge": 0.9, "centre's_neighbours": [{"atoms": "Si2–Si3", "group": "SiH₄, which leaves", "length_ang": 4.025, "bond_order": 0, "charge": 0.58}, {"atoms": "Si2–Si1", "group": "SiH₃", "length_ang": 2.35, "bond_order": 0.98, "charge": 0.35}, {"atoms": "Si2–F5", "group": "F", "length_ang": 1.655, "bond_order": 0.57, "charge": -0.61, "hydrogen_bonds_accepted": 0}, {"atoms": "Si2–H12", "group": "H", "length_ang": 1.479, "bond_order": 0.93, "charge": -0.15}, {"atoms": "Si2–H13", "group": "H", "length_ang": 1.48, "bond_order": 0.92, "charge": -0.17}], "imaginary_modes_counted_as_real_per_cm": ["30i"]}], "barrier": {"at_25_C_kJ_per_mol": {"ωB97M-V": 121.7, "PBE0-D3(BJ)": 126.0, "r²SCAN-D4": 119.5, "LC-ωPBE-D3(BJ)": 135.2, "CCSD(T)": 136.9, "ωB97M-V in C-PCM": 133.9}, "range_over_the_methods_kJ_per_mol": 17.4, "that_range_as_percent_of_ωB97M-V's_barrier": 14, "by_ωB97M-V_it_runs": "from the separate reactants to saddle 1", "its_parts_by_ωB97M-V_kJ_per_mol": {"energy_in_a_vacuum": 105.8, "the_continuum": -32.5, "zero_point_energy": -2.0, "thermal_enthalpy": 1.5, "minus_T_times_entropy": 48.9}, "the_same_rise_by_the_structures'_B3LYP-D4_kJ_per_mol": 140.8}, "rates": [{"celsius": 25, "barrier_by_ωB97M-V_kJ_per_mol": 121.7, "log10_of_the_rate_per_second_with_1_mol_per_L_of_etchant_with_its_parts_together": {"ωB97M-V": -8.5, "PBE0-D3(BJ)": -9.3, "r²SCAN-D4": -8.1, "LC-ωPBE-D3(BJ)": -10.9, "CCSD(T)": -11.2, "ωB97M-V in C-PCM": -10.7}}, {"celsius": 80, "barrier_by_ωB97M-V_kJ_per_mol": 131.1, "log10_of_the_rate_per_second_with_1_mol_per_L_of_etchant_with_its_parts_together": {"ωB97M-V": -6.5, "PBE0-D3(BJ)": -7.2, "r²SCAN-D4": -6.2, "LC-ωPBE-D3(BJ)": -8.5, "CCSD(T)": -8.8, "ωB97M-V in C-PCM": -8.3}}], "net_reaction": {"about": "That bond's reaction with the neutral reagent, between separate molecules in the continuum with no explicit water, each at 1 mol/L but for water, which is pure. Against eight measured equilibria, ωB97M-V's net reactions are 28 kJ/mol (109%) too favourable for the four in which HF replaces a borate's OH, and 6 (47%) off on average for the rest. Against the NBS tables (Wagman et al., J. Phys. Chem. Ref. Data 11, Suppl. 2, 1982), ωB97M-V in SMD hydrates a lone HF 14 kJ/mol (43%) too weakly, and a water 4 kJ/mol (16%) too strongly, which by itself makes the side with HF too high.", "smiles": "F + [SiH3][SiH2][SiH3] >> F[SiH2][SiH3] + [SiH4]", "free_energy_at_25_C_kJ_per_mol": {"ωB97M-V": -104.9, "PBE0-D3(BJ)": -81.4, "r²SCAN-D4": -97.3, "LC-ωPBE-D3(BJ)": -89.7, "CCSD(T)": -98.3, "ωB97M-V in C-PCM": -106.2}, "energy_without_thermal_terms_by_ωB97M-V_kJ_per_mol": -98.1}, "other_saddles_or_held_points": {"about": "These are the structures' own B3LYP-D4 energies, with no thermal terms, above the reactants' complex. None is on the paths above.", "list": [{"between": ["the reactants' complex", "an adduct"], "is_a_saddle": true, "energy_kJ_per_mol": 69.6, "changing_bonds_ang": ["Si–F 1.88", "F–H 1.05", "O–H 1.34", "O–H 1.17", "O–H 1.25"]}, {"between": ["the products' complex", "an adduct"], "is_a_saddle": true, "energy_kJ_per_mol": 112.4, "changing_bonds_ang": ["Si–Si 3.01", "Si–H 2.20", "O–H 1.11", "O–H 1.04", "O–H 1.34"]}]}, "starts_in_the_search": 8752, "series": ["Si–SiH₃, with H or SiH₃ on the centre, in which what changes is the number of SiH₃ groups on the centre", "Si(SiH₃)–SiH₃, with H or OH on the centre, in which what changes is the number of OH groups on the centre", "Si(SiH₃)–SiH₃, with H or F on the centre, in which what changes is the number of F groups on the centre", "MH₂ with two M′H₃ groups, one of which leaves, in which what changes is the elements M and M′", "SiH₂(SiH₃)–SiH₃ with each etchant"], "structures_ang": {"the separate cluster": ["Si 0.111 -1.782 0.814", "Si -0.860 0.305 0.353", "Si 0.521 1.559 -1.073", "H 0.327 -2.533 -0.451", "H 1.427 -1.596 1.481", "H -0.759 -2.597 1.703", "H -2.189 0.105 -0.289", "H -1.071 1.049 1.626", "H -0.070 2.893 -1.359", "H 0.709 0.839 -2.360", "H 1.854 1.757 -0.445"], "the reactants' complex": ["Si 1.540 0.280 -2.260", "Si 1.459 1.039 -0.040", "Si 2.666 -0.412 1.355", "F -1.859 -0.629 -1.937", "F -2.827 1.078 1.608", "O -2.531 1.504 -1.018", "O -0.870 -2.157 0.112", "O -1.477 -0.773 2.299", "H 0.632 1.059 -3.141", "H 1.177 -1.158 -2.340", "H 2.930 0.434 -2.770", "H 2.060 2.401 0.028", "H 0.055 1.135 0.433", "H 2.577 0.005 2.780", "H 2.124 -1.793 1.236", "H 4.099 -0.436 0.958", "H -2.129 0.278 -1.555", "H 0.076 -2.318 -0.025", "H -1.829 2.163 -1.141", "H -2.629 1.400 -0.040", "H -2.229 0.281 1.913", "H -1.160 -1.632 -0.665", "H -1.189 -1.291 1.490", "H -0.663 -0.456 2.721"], "saddle 1": ["Si 1.892 -0.013 -0.317", "Si -0.155 -0.209 -1.446", "Si -0.101 2.935 -1.351", "F 0.348 -2.341 1.961", "F -0.206 -1.829 -1.911", "O 0.217 -3.766 0.003", "O -0.812 1.936 1.481", "O -1.519 -0.381 2.211", "H 2.553 -1.346 -0.243", "H 1.714 0.496 1.063", "H 2.797 0.901 -1.060", "H -0.242 0.468 -2.758", "H -1.392 -0.094 -0.650", "H -1.244 3.133 -2.315", "H 0.046 4.328 -0.778", "H 1.084 2.879 -2.278", "H -0.038 2.183 2.021", "H 0.028 -3.194 -0.770", "H 0.279 -2.945 1.147", "H -0.527 -4.389 0.058", "H -0.509 2.046 0.408", "H -2.292 -0.669 1.699", "H -1.075 0.959 1.740", "H -0.846 -1.087 2.084"], "the products' complex": ["Si 1.440 -0.573 1.092", "Si 1.674 -1.296 -1.132", "Si -1.767 -3.146 -0.163", "F 0.727 1.171 -1.359", "F 2.278 -2.835 -1.054", "O -1.417 3.009 1.093", "O 1.216 3.324 0.350", "O -1.596 1.284 -0.906", "H 2.334 0.583 1.355", "H 1.809 -1.673 2.022", "H 0.039 -0.171 1.369", "H 2.685 -0.566 -1.927", "H 0.402 -1.459 -1.870", "H -1.608 -3.757 -1.505", "H -2.254 -1.752 -0.305", "H -0.459 -3.138 0.536", "H -1.925 0.419 -0.610", "H -1.642 1.893 -0.107", "H -0.451 3.177 0.957", "H -1.485 2.606 1.973", "H 1.205 2.582 -0.288", "H 1.866 3.060 1.020", "H -2.743 -3.932 0.632", "H -0.330 1.191 -1.175"]}, "run_times": ["search by a learned potential (OrbMol-v2) plus a model of solvation (24 atoms): 508 s on 32 vCPUs (AMD EPYC).", "convergence of saddles, with the descents to their ends, by B3LYP-D4 in C-PCM water, in PySCF, 5 runs (24 atoms): 587 to 1,005 s each on 8 vCPUs (AMD EPYC, Intel Xeon).", "relaxation of the lowest candidates by B3LYP-D4 in C-PCM water, in PySCF, 2 runs (24 atoms): 296 to 312 s each on 8 vCPUs (AMD EPYC, Intel Xeon).", "vibrations by B3LYP-D4 in C-PCM water, in PySCF, 3 runs (24 atoms): 406 to 530 s each on 16 vCPUs (AMD EPYC, Intel Xeon).", "search by a learned potential (OrbMol-v2) plus a model of solvation, 2 runs (11 to 13 atoms): 46 to 159 s each on 16 vCPUs (AMD EPYC).", "relaxation of the lowest candidates by B3LYP-D4 in C-PCM water, in PySCF, 5 runs (2 to 13 atoms): 12 to 132 s each on 4 vCPUs (AMD EPYC).", "vibrations by B3LYP-D4 in C-PCM water, in PySCF, 5 runs (2 to 13 atoms): 7 to 175 s each on 4 vCPUs (AMD EPYC).", "search by a learned potential (OrbMol-v2) plus a model of solvation, 3 runs (2 to 8 atoms): 11 to 25 s each on 4 vCPUs (AMD EPYC).", "def2-TZVPD single points in PySCF, in four functionals in SMD water, and in ωB97M-V also in C-PCM and a vacuum, 8 runs (2 to 24 atoms): 11 to 553 s each on 4 vCPUs (AMD EPYC)."]}